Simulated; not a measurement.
{"formula": "CrSbO5", "space_group": "C2/c", "property": "Bader charges", "method": {"name": "r²SCAN+U (U = 1 eV on Cr), with Bader's analysis of the density", "program": "our DFT code", "known_error": "In our tests on over 100 crystals, our DFT code's and VASP's mean charges of an element differed by 0.01 e in the median, and by about 0.3 e at most, in perchlorates, where our DFT code's match a calculation with all the electrons."}, "notes": ["Sites are numbered by element in the order of the structure's list, and are given only where an element's atoms differ by 0.05 e or more.", "A Bader charge is not an oxidation state: in a salt it's usually smaller, and in an alloy it also counts how the atoms share the space.", "Our own script averages the atoms' charges, and gives any maximum of the density on a bond between two like atoms of a non-metal or metalloid to those atoms.", "The values leave out spin–orbit coupling.", "The remaining notes are on the crystal's structure and ground state.", "r²SCAN+U can choose the wrong magnetic order, or give one to a crystal that really has none."], "structure": {"cell": {"a": 6.821, "b": 8.603, "c": 7.157, "beta": 112.81}, "sites": [["Cr", "4e", 0, 0.3328, 0.25], ["Sb", "4a", 0, 0, 0], ["O", "4e", 0, 0.9167, 0.25], ["O", "8f", 0.0971, 0.2103, 0.1213], ["O", "8f", 0.1915, 0.4429, 0.421]], "relaxed_in": "r²SCAN+U (U = 1 eV on Cr)", "starting_structure": "a calculated one from the Open Quantum Materials Database"}, "values": {"mean_charges_e": {"Cr": 2.17, "Sb": 3.12, "O": -1.06}, "charges_of_unlike_sites_e": {"O1": -1.21, "O2": -1.0, "O3": -1.04}, "mean_basin_volumes_Å3": {"Cr": 7.6, "Sb": 9.0, "O": 15.7}}, "ground_state": {"method": "r²SCAN+U", "program": "our DFT code", "energy_above_hull_meV_per_atom": 120, "magnetic_order": "antiferromagnetic"}, "notes_on_the_results": {"notes": ["The remaining notes are on the crystal's structure and ground state.", "In our tests on oxides of tetravalent or pentavalent Cr, so narrow a gap in r²SCAN with a U was typically a quarter of HSE06's. So it may be several times too narrow, though the only one that we could set against measurement was too wide."]}, "run_times": {"this_property": ["Our DFT code, r²SCAN+U single point with Bader charges (28 atoms, 120 k-points, spin-polarised): 54 s on 16 vCPUs (AMD EPYC)."]}}